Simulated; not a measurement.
{"formula": "MnSnF4", "space_group": "C2", "property": "Bader charges", "method": {"name": "r²SCAN+U+rVV10 (U = 1.7 eV on Mn), with Bader's analysis of the density", "program": "our DFT code", "known_error": "In our tests on over 100 crystals, our DFT code's and VASP's mean charges of an element differed by 0.01 e in the median, and by about 0.3 e at most, in perchlorates, where our DFT code's match a calculation with all the electrons."}, "notes": ["A Bader charge is not an oxidation state: in a salt it's usually smaller, and in an alloy it also counts how the atoms share the space.", "Our own script averages the atoms' charges, and gives any maximum of the density on a bond between two like atoms of a non-metal or metalloid to those atoms.", "The values leave out spin–orbit coupling.", "The remaining notes are on the crystal's structure and ground state.", "In our tests on five chlorides and bromides, the gap in r²SCAN with a U was up to 1.5 eV too narrow. We have tested no fluoride, whose gap may be several eV too narrow.", "r²SCAN+U+rVV10 can choose the wrong magnetic order, or give one to a crystal that really has none."], "caution": "The crystal's structure or ground state is in some doubt; see the notes after the results.", "structure": {"cell": {"a": 13.244, "b": 5.507, "c": 5.222, "beta": 108.71}, "sites": [["Mn", "2a", 0, 0, 0], ["Mn", "2b", 0, 0.4553, 0.5], ["Sn", "4c", 0.2067, 0.5667, 0.2239], ["F", "4c", 0.0597, 0.7198, 0.296], ["F", "4c", 0.0808, 0.2432, 0.2954], ["F", "4c", 0.1328, 0.3985, 0.851], ["F", "4c", 0.1539, 0.8794, 0.9701]], "relaxed_in": "r²SCAN+U+rVV10 (U = 1.7 eV on Mn)", "starting_structure": "a calculated one from the Alexandria database"}, "values": {"mean_charges_e": {"Mn": 1.66, "Sn": 1.6, "F": -0.82}, "mean_basin_volumes_Å3": {"Mn": 10.3, "Sn": 22.3, "F": 14.4}}, "ground_state": {"method": "r²SCAN+U+rVV10", "program": "our DFT code", "energy_above_hull_meV_per_atom": 37, "magnetic_order": "ferrimagnetic"}, "notes_on_the_results": {"notes": ["The remaining notes are on the crystal's structure and ground state.", "Another structure of this formula, one from Alexandria in space group P-1, lies 23 meV per atom below the crystal.", "Its opposed Mn moments are equal, as in an antiferromagnet, and it counts as ferrimagnetic only because no symmetry relates their sites."]}, "run_times": {"this_property": ["Our DFT code, r²SCAN+U+rVV10 single point with Bader charges (12 atoms, 240 k-points, spin-polarised): 39 s on 16 vCPUs (AMD EPYC)."]}}